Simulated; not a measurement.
{"formula": "Ca3In2Cl8", "space_group": "C2/m", "property": "relaxed structure and formation energy", "method": {"name": "r²SCAN+rVV10", "program": "dft"}, "notes": ["A learned potential took the relaxation's first steps, and DFT finished it. No distortion of lower symmetry was looked for, except any that an order of spins or orbitals brings, so the crystal may be unstable against one.", "The hull is built from a list of measured and predicted phases of these elements, in the same method. Most of those were relaxed by a learned potential and then loosely by DFT, which in a few left the potential's cell as it was.", "A label such as Ca1 counts that element's sites, in the structure's order.", "The formation energy is relative to fcc Ca, fcc In and Cl₂ molecules.", "Our list of phases has no other structure of this formula, so none was compared.", "The gap of a halide in r²SCAN+rVV10 is typically 25 to 35% too narrow, by our tests."], "values": {"formation_energy_eV_per_atom": -2.206, "energy_above_hull_meV_per_atom": 49, "cohesive_energy_eV_per_atom": 3.93, "band_gap_eV": 4.19, "gap_is_direct": false, "least_direct_gap_eV": 4.21, "density_g_per_cm3": 2.57, "volume_Å3_per_atom": 31.44, "magnetic_order": "none", "dimensions_of_bonding": 3, "is_polar": false, "nearest_neighbours_Å": {"Ca–Cl": 2.7, "In–Cl": 3.03}, "neighbours": {"Ca1": "6 Cl (4 at 2.71 and 2 at 2.75 Å) [CaCl₆ octahedron, angles 84 to 96°]", "Ca2": "6 Cl (2 at 2.70, 2 at 2.73 and 2 at 2.79 Å) [CaCl₆ octahedron, angles 83 to 96°]", "In": "6 Cl (3 at 3.03, 2 at 3.36 and 1 at 3.38 Å)", "Cl1": "3 Ca (1 at 2.75 and 2 at 2.79 Å) and 1 In at 3.38 Å", "Cl2": "2 Ca at 2.70 Å (93° apart) and 1 In at 3.03 Å", "Cl3": "2 Ca at 2.71 and 2.73 Å (97° apart) and 2 In at 3.03 and 3.36 Å"}, "shortest_distances_of_other_pairs_Å": {"Ca–Ca": 3.92}, "lowest_mixture_of_other_formulas": [{"formula": "CaCl2", "space_group": "Pbca", "share_of_atoms": 0.692, "formation_energy_eV_per_atom": -2.808, "structure_is_by_analogy": true}, {"formula": "In7Cl9", "space_group": "Pa-3", "share_of_atoms": 0.274, "formation_energy_eV_per_atom": -1.137, "structure_is_from": "the Materials Project"}, {"formula": "In", "share_of_atoms": 0.034}], "energy_above_that_mixture_meV_per_atom": 49}, "structure": {"cell": {"a": 15.211, "b": 8.096, "c": 7.003, "beta": 108.58}, "sites": [["Ca", "2a", 0, 0, 0], ["Ca", "4h", 0, 0.2577, 0.5], ["In", "4i", 0.2768, 0, 0.8416], ["Cl", "4i", 0.1, 0, 0.403], ["Cl", "4i", 0.388, 0, 0.5511], ["Cl", "8j", 0.1038, 0.2341, 0.8959]], "relaxed_in": "r²SCAN+rVV10", "before_relaxation": {"source": "a calculated one from the Alexandria database", "space_group": "C2/m", "cell": {"a": 15.462, "b": 8.301, "c": 7.126, "beta": 108.7}, "sites": [["Ca", "2a", 0, 0, 0], ["Ca", "4h", 0, 0.2571, 0.5], ["In", "4i", 0.2795, 0, 0.8442], ["Cl", "4i", 0.0977, 0, 0.4023], ["Cl", "4i", 0.3923, 0, 0.5557], ["Cl", "8j", 0.1044, 0.2279, 0.8932]]}}, "notes_on_the_results": {"notes": ["Through its 6 Cl, Ca1 shares edges with 4 Ca and 2 In, and corners with 6 In. Through its 6 Cl, Ca2 shares edges with 4 Ca and 2 In, and corners with 4 In. Through its 6 Cl, In shares edges with 3 Ca and 2 In, and corners with 7 Ca.", "The CaCl₂ in the mixture lies 10 meV per atom below a measured form, which is in space group Pnnm (COD 1011280).", "No moments survive from a start with parallel spins.", "The band gap is indirect, from a point near k = (0.31, 0.12, 0.3) to the zone-boundary point k = (0.5, 0.5, −0.5). The least direct gap lies at the zone-boundary point k = (1, 0, 0). Here k is in the reciprocal axes of the conventional cell."], "on_the_method": {"known_error": "On compounds with a large volume per atom in our tests, it missed measured formation enthalpies by 0.06 eV per atom and volumes by 1.7% on average. Its competing phases and elements may have used any of our builds. Put on one zero, their energies agreed within 0.13 meV per atom in nine of ten, but about one magnetic run in fifty ended in another state."}}, "run_times": {"relaxation_and_ground_state": ["The learned potential PET-MAD, first guess at the structure, which DFT may not use (13 atoms): 14 s on 4 vCPUs (AMD EPYC).", "r²SCAN+rVV10 single point (13 atoms, 24 k-points, spin-polarised): 37 s on 4 vCPUs (Intel Xeon).", "r²SCAN+rVV10 relaxation, 2 runs (13 atoms): 7 s (24 k-points, 7 steps) and 9 s (120 k-points, 2 steps) on 16 vCPUs (AMD EPYC).", "r²SCAN+rVV10 single point with band energies, 2 runs (13 atoms, 30 k-points): 13 s (bands at 79 k-points) and 17 s (bands at 77 k-points) on 16 vCPUs (Intel Xeon).", "r²SCAN+rVV10 single point with band energies (13 atoms, 30 k-points, bands at 15 k-points): 15 s on 4 vCPUs (Intel Xeon).", "Together these used 17 vCPU-minutes."]}}